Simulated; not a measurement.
{"step": "cyclo[CH(SiH3)CHCHCHCH]* → (Cp)* + SiH3*", "abbreviations": {"Cp": "cyclopentadienyl, C5H5"}, "face": "δ-Ni₂Si(100)", "about": "Part of a network of reactions for the thermal atomic layer deposition of Ni2Si on itself. The slab was cut from the crystal at rev-vdW-DF2's lattice (a = 5.016, b = 3.715, c = 7.040 Å), and is 6.9 Å thick, with its lowest 44% of atoms held and Ni outermost. In rev-vdW-DF2 it had the lowest surface energy, by only 1 to 3%, of 57 endings of 9 low-index faces that aren't polar, each in its smallest cell, at chemical potentials midway between those of the film's equilibria with its two neighbouring solids. In rev-vdW-DF2's tests of this slab with Cl, CO and an adatom, a finer k-mesh than the energies' moved an energy of adsorption by up to 0.007 eV (0.5%), a wider cell (where the site was the same) by 0.009 eV (0.7%), and more held layers by 0.07 eV (5.0%), where the percentages are of those energies' mean size. The film is taken to be this form of the crystal, though it may grow in another, or be amorphous.", "method": "Plane-wave PAW DFT in our DFT code. rev-vdW-DF2 made the structures and vibrations, from starts that learned potentials proposed, and r²SCAN+rVV10, optB88-vdW and RPBE are single points on those structures. optB88-vdW is close kin to rev-vdW-DF2, so their agreement shows little, and RPBE has no dispersion, so it binds large fragments too weakly. A star marks what is adsorbed. Each fragment is alone in its cell on a clean face, where a film that grows is crowded and rough. Energies are electronic, with no zero-point energy unless they say so. The slab is Ni48Si24, with its lowest 32 atoms held, in a cell of 1.05 nm² by 22.5 Å, with a dipole correction. Its k-mesh is 2×2 shifted for structures and 3×3 for energies, which are extrapolated from a Gaussian smearing of 0.2 eV. Each energy had a search for lower electronic states. rev-vdW-DF2's also tested for a magnet, and the other methods have spin only where it found one. Wavenumbers are with the slab held still, so by the reduced mass the stretch of a bond to one of its atoms is too low, by up to about half where that atom is much the lighter. Reactants and products are each at their lowest found, and apart, from runs that aren't among those timed here. For a metal complex that any cycle doses, a whole silane, H2, O2, O3 and N2O, that is only among the forms in which it lands from the gas. Free molecules and solids were relaxed in rev-vdW-DF2 too, in cells and meshes of their own, and each method has one cutoff for them and the slab. Atoms count as bonded within 1.22 times the sum of their covalent radii plus 0.1 Å, and hollows of different stacking aren't told apart.", "search": "The learned potential PET-MAD began 18 scans and 40 guesses with the bonds half made, and refined the lowest, which it also tried at 24 other places. Another learned potential climbed from 32 copies of the lowest tops. DFT tried 3 of the lowest paths, and a lower one may exist. Moves between sites and conformers are taken to be faster than the step. One calculator jumped between all these structures, which is the likely cause of any warning on its trajectory's energy.", "known_errors": ["Against 15 barriers of small molecules on Ru, Rh, Ir and NiAl, derived from measurements (three are those of functionals that match molecular beams, one of them RPBE), the mean absolute error was 0.41 eV (46% of the mean size) in rev-vdW-DF2, 0.50 (55%) in r²SCAN+rVV10, 0.35 (39%) in optB88-vdW and 0.16 (18%) in RPBE. On average rev-vdW-DF2 put the 7 from the gas 0.56 eV (77%) too low, the 5 splittings on the surface 0.29 eV (31%) too low and the 3 recombinations 0.28 eV (22%) too high. In rev-vdW-DF2, 29 differences between them of over 0.2 eV (0.87 on average) were 58% off, and 86% had the right sign. So rev-vdW-DF2 missed our pass mark (0.2 eV and 25%, with differences under 50% off and 85% right in sign). RPBE met it. Trends between faces are barely tested. No measured case had a halogen, a precursor or a large ligand, or was on Mo or a silicide.", "A random 162 steps were searched again on PET-MAD alone, about three times as hard and from another seed. In rev-vdW-DF2 its top was over 0.1 eV lower (about 14% of a typical barrier) in 24, and that much higher in 11. Only 10 of the lower ones were converged saddles that lead to the products, and those were at most 0.5 eV lower.", "As a test of the program alone, VASP made r²SCAN+rVV10 single points on the same structures for 1099 steps of smaller fragments without spin. Its barriers differed from our DFT code's by a mean 0.004 eV (0.6% of their mean size), and by at most 0.03."], "outcome": "The top is a saddle that was converged on DFT's forces, with a negative curvature along its mode. DFT relaxations from its two sides gave the structures before and after it. Those could stop at 0.05 eV/Å, so either may be a shelf and no true minimum.", "top_above_the_reactants_eV": {"rev-vdW-DF2": 1.24, "r²SCAN+rVV10": 1.3, "optB88-vdW": 1.18, "RPBE": 1.1, "range": "0.20 eV, 17% of their mean size (0.12 eV without RPBE)"}, "top_above_the_free_molecule_eV": {"rev-vdW-DF2": -1.84, "r²SCAN+rVV10": -2.19, "optB88-vdW": -1.68, "RPBE": -0.48, "range": "1.71 eV, 111% of their mean size (0.51 eV without RPBE)", "signs": "agree"}, "reaction_energy_eV": {"rev-vdW-DF2": -0.29, "r²SCAN+rVV10": -0.36, "optB88-vdW": -0.18, "RPBE": -0.24, "range": "0.18 eV, 67% of their mean size (0.18 eV without RPBE)", "signs": "agree"}, "rates": {"about": "By transition-state theory, at kT/h over the highest in free energy of the top and the two sides, with no tunnelling, diffusion or count of equivalent paths. Where two fragments meet, a constant is per site, and is to be multiplied by both coverages. The adsorbate's atoms vibrate harmonically on a rigid slab, with imaginary modes and those under 50 cm⁻¹ raised to that, which understates the entropy of what is loosely bound.", "°C": [200, 300, 400], "forward": {"rev-vdW-DF2_zero_point_change_to_the_top_eV": -0.07, "rev-vdW-DF2_prefactor_over_the_top_at_300_°C_per_s": "9.7e+13", "log10_rate_constant_per_s": {"rev-vdW-DF2": [1.4, 3.7, 5.3], "r²SCAN+rVV10": [0.8, 3.2, 4.9], "optB88-vdW": [2.1, 4.2, 5.8], "RPBE": [2.9, 4.9, 6.4], "range": [2.1, 1.7, 1.5], "range_without_RPBE": [1.3, 1.0, 0.9]}}, "backward": {"rev-vdW-DF2_zero_point_change_to_the_top_eV": -0.01, "rev-vdW-DF2_prefactor_over_the_top_at_300_°C_per_s": "1.3e+13", "log10_rate_constant_per_s": {"rev-vdW-DF2": [-3.1, -0.3, 1.8], "r²SCAN+rVV10": [-4.5, -1.4, 0.8], "optB88-vdW": [-1.4, 1.2, 3.0], "RPBE": [-1.1, 1.4, 3.2], "range": [3.4, 2.8, 2.4], "range_without_RPBE": [3.1, 2.6, 2.2]}}, "from_the_gas": {"about": "Of an ideal gas that is trapped at every collision, and then either leaves or takes this step, on 15 sites a nm².", "collisions_per_site_and_s_at_10_Pa": [8200.0, 7500.0, 6900.0], "log10_chance_per_collision": {"rev-vdW-DF2": [0.0, 0.0, 0.0], "r²SCAN+rVV10": [0.0, 0.0, 0.0], "optB88-vdW": [0.0, 0.0, 0.0], "RPBE": [-0.3, -0.9, -1.4], "range": [0.3, 0.9, 1.4], "range_without_RPBE": [0.0, 0.0, 0.0]}}}, "in_rev-vdW-DF2": {"apart": {"cyclo[CH(SiH3)CHCHCHCH]*": "Si to 2 Ni; H to 1 Ni (×2); C to 1 Ni (×4)", "(Cp)*": "C to 1 Ni (×5)", "SiH3*": "Si to 3 Ni; H to 1 Ni (×2)"}, "along_the_path": {"before": {"eV_against_the_top_on_the_structures_mesh": -1.24, "parting_Si1–C5_Å": 1.91, "bonded": "Si to 2 Ni; H to 1 Ni (×2); C to 1 Ni (×4)"}, "top": {"eV_against_the_top_on_the_structures_mesh": 0.0, "parting_Si1–C5_Å": 2.83, "bonded": "Si to 2 Ni and 1 Si; H to 1 Ni (×2); C to 1 Ni (×2)"}, "after": {"eV_against_the_top_on_the_structures_mesh": -0.36, "parting_Si1–C5_Å": 4.08, "bonded": "Si to 3 Ni and 1 Si; H to 1 Ni (×2); C to 1 Ni (×3)"}}, "at_the_top": {"bonds_to_the_slab_Å": {"Si1–Ni(s)": [2.16, 2.21], "Si1–Si(s)": [2.66], "H2–Ni(s)": [1.59], "H4–Ni(s)": [1.59], "C9–Ni(s)": [2.11], "C11–Ni(s)": [2.08]}, "own_bonds_Å": {"Si1–H2": 1.71, "Si1–H3": 1.49, "Si1–H4": 1.71, "C5–C7": 1.4, "C7–C9": 1.43, "C9–C11": 1.48, "C5–C13": 1.43, "C11–C13": 1.42}, "bader_charge_e": -0.05, "bader_charges_e": {"Si1": 1.68, "C5": -0.1, "C7": -0.04, "C9": -0.14, "C11": -0.14, "C13": -0.06}, "work_function_eV": {"clean": 4.95, "with_it": 4.38}, "d_band_centre_of_the_bonded_atoms_when_clean_eV": -1.48, "largest_move_of_a_slab_atom_Å": 0.41, "wavenumbers_cm-1": "163i 58 83 100 129 211 231 319 348 378 421 484 587 589 633 700 709 726 781 804 816 863 944 959 992 999 1030 1043 1078 1227 1294 1326 1381 1414 1562 1601 2163 3058 3067 3070 3117 3130", "structure_Å": "Si1 0.00 0.00 1.49; H2 -1.45 -0.89 1.64; H3 0.74 -0.39 2.72; H4 0.70 1.53 1.16; C5 -1.78 1.78 2.78; H6 -1.12 1.15 3.40; C7 -1.48 3.08 2.34; H8 -0.51 3.57 2.41; C9 -2.66 3.67 1.79; H10 -2.84 4.75 1.82; C11 -3.74 2.68 1.97; H12 -4.79 2.96 2.08; C13 -3.16 1.52 2.54; H14 -3.70 0.63 2.85; Si(s) 0.89 -1.14 -0.74; Ni(s) 0.44 1.13 -0.35; Ni(s) -1.41 -0.79 0.06; Ni(s) -2.26 3.63 -0.28; Ni(s) -3.97 1.78 0.11"}}, "doubts": ["Some of these results are doubtful; see the notes after them."], "notes_on_the_results": {"doubts": ["On PET-MAD the molecule broke as it landed in 16 of 112 tries, so it probably also has a faster way to split than this one."]}, "run_times": ["a search for a fragment's poses with the learned potential PET-MAD (86 atoms): 982 s on 16 vCPUs (Intel Xeon).", "a search for a step's saddles with the learned potential PET-MAD (86 atoms): 687 s on 16 vCPUs (AMD EPYC).", "rev-vdW-DF2 search for a saddle and its ends in our DFT code, with the learned potential PET-MAD choosing the steps, 2 runs (86 atoms): 347 to 574 s each on 16 vCPUs (AMD EPYC).", "rev-vdW-DF2 relaxation of a slab in our DFT code (72 atoms): 23 s on 16 vCPUs (AMD EPYC).", "rev-vdW-DF2 single point on a slab in our DFT code, with a search for lower electronic states, 3 runs (72 to 86 atoms): 21 to 218 s each on 16 vCPUs (AMD EPYC).", "r²SCAN+rVV10 single point on a slab in our DFT code, with a search for lower electronic states, 2 runs (72 to 86 atoms): 89 to 121 s each on 16 vCPUs (AMD EPYC).", "optB88-vdW single point on a slab in our DFT code, with a search for lower electronic states, 2 runs (72 to 86 atoms): 32 to 117 s each on 16 vCPUs (AMD EPYC, Intel Xeon).", "RPBE single point on a slab in our DFT code, with a search for lower electronic states, 2 runs (72 to 86 atoms): 26 to 42 s each on 16 vCPUs (AMD EPYC, Intel Xeon).", "searches for saddles and their ends with a learned potential, and not DFT (86 atoms): 35 s on one shared H100.", "rev-vdW-DF2 force constants of an adsorbate by finite differences in our DFT code, 3 runs (86 atoms): 271 to 504 s each on 16 vCPUs (AMD EPYC)."]}